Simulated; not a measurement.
{"formula": "Ba5AsI5", "space_group": "C2/m", "property": "orbital make-up of the electronic states", "method": {"name": "r²SCAN+rVV10, with Löwdin's projections of the states", "program": "our DFT code", "known_error": "In our tests on 61 crystals, our DFT code and VASP agreed within 0.05 eV on a centre and 1 point on a share nine times in ten, but another choice of orbitals often changes a share by 10 to 60% of itself, and typically moves a centre by 0.1 eV, or by 0.3 for an early metal's d and 0.7 for a metal's p."}, "notes": ["Our DFT code projects the states on free atoms' orbitals, made orthogonal by Löwdin's method, and our own script averages over energy, so counts and shares are approximate.", "A shell's centre is the mean energy of the middle 80% of its filled states, over all its element's atoms, and its marks are the means around their 10% and 90% points. Its count includes its share of the bonds, so a formally empty shell has one too.", "Energies are from the Fermi level, and states are counted down to −17 eV. A shell may have gaps between its marks, so its centre is a mean and needn't be a level. Weight in a distant band can pull a mark far out, and the centre too.", "Densities of states are of both spins, and are converged to about 5%, except beside narrow peaks and in dips. Those at the Fermi level are averaged over about 0.1 eV, so beside a steep edge they take in its tail.", "The rest of the states lies in shells that aren't named, such as most elements' outer s, or in no orbital, as between the atoms. Most metals' empty p shells aren't projected on, so their neighbours' counts and shares take in part of that weight.", "The empty d shell of Ba is projected on for the shares, and not for the counts.", "The d shell of Ba is wide enough to take in part of the neighbours' states, so its weight at the Fermi level can be too high.", "These states are calculated without spin–orbit coupling, which would split Ba 5p and I 5p."], "values": {"filled_shells": {"Ba 5p": {"electrons_per_atom": 6.0, "centre_eV": -15.08, "lower_mark_eV": -15.7, "upper_mark_eV": -14.5}, "As 4s": {"electrons_per_atom": 1.8, "centre_eV": -10.23, "lower_mark_eV": -11.4, "upper_mark_eV": -10.1}, "As 4p": {"electrons_per_atom": 5.0, "centre_eV": -2.31, "lower_mark_eV": -2.8, "upper_mark_eV": -2.1}, "I 5p": {"electrons_per_atom": 5.7, "centre_eV": -5.26, "lower_mark_eV": -5.8, "upper_mark_eV": -4.7}}, "states_at_the_fermi_level_per_eV_per_atom": 0.44, "mean_states_per_eV_per_atom_in_ranges_from_the_fermi_level": {"−1.5 to 0 eV": 0.12, "−0.3 to 0 eV": 0.37, "0 to 0.3 eV": 0.48, "0 to 1.5 eV": 0.72}, "shares_at_the_fermi_level_percent": {"Ba 5d": 90, "I 5p": 3, "As 4p": 1, "the rest": 6}, "states_at_the_fermi_level_per_eV_per_atom_of_its_element": {"Ba 5d": 0.86, "As 4s": 0.001, "As 4p": 0.054, "I 5p": 0.033}}, "structure": {"cell": {"a": 15.266, "b": 6.86, "c": 9.778, "beta": 109.06}, "sites": [["Ba", "2a", 0, 0, 0], ["Ba", "4i", 0.3411, 0, 0.1486], ["Ba", "4i", 0.3468, 0, 0.6906], ["As", "2b", 0, 0.5, 0], ["I", "2d", 0, 0.5, 0.5], ["I", "4i", 0.1577, 0, 0.8121], ["I", "4i", 0.172, 0, 0.3415]], "relaxed_in": "r²SCAN+rVV10", "starting_structure": "a calculated one from the Alexandria database"}, "ground_state": {"method": "r²SCAN+rVV10", "program": "our DFT code", "energy_above_hull_meV_per_atom": 29, "magnetic_order": "none"}, "notes_on_the_results": {"notes": ["Within 1.5 eV of the Fermi level the density of states, per eV and atom and averaged over about 0.1 eV, is highest (1.09) at the upper end of that range. Unaveraged, it is under 0.002, as in a gap or a very light band, from about −1.93 to −0.68 eV."]}, "run_times": {"this_property": ["Our DFT code, r²SCAN+rVV10 single point with density of states, 2 runs (11 atoms, 144 k-points, 847-point k-mesh for the density of states): 55 to 90 s each on 16 vCPUs.", "Of these, the runs added for the analysis of the shells (methods run: r²SCAN+rVV10) used 24 vCPU-minutes.", "Of these, the runs added for the analysis of the Fermi level (methods run: r²SCAN+rVV10) used 15 vCPU-minutes.", "A calculation may also rest on runs that weren't added for it."]}}